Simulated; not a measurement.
{"formula": "Ti2PdZn3", "space_group": "Fmmm", "property": "electric field gradients and quadrupole couplings", "method": {"name": "r²SCAN", "program": "our DFT code", "known_error": "In our tests on 74 crystals, none a known magnet or with a U, 83 quadrupole couplings lay typically 10% from the measured ones, but small ones can be far off, and in four salts with nearly degenerate d orbitals Fe's Mössbauer splittings were mostly 1.6 to 3 times too large."}, "notes": ["The gradients are for atoms at rest. Vzz is the tensor's principal value of largest size. A coupling is the size of eQVzz/h, for the isotope's tabulated quadrupole moment Q (Stone, IAEA, INDC(NDS)-0833, 2021). A site's number counts its element's sites in the structure's order.", "The gradient at Pd is what is left of large parts that cancel. In our repeats of gradients over 0.3 × 10²¹ V/m² that passed our other checks, our DFT code's and VASP's sizes differed by over a quarter at 3 of 36 sites of Pd and 12 of 55 of Pt.", "The gradients are those of the magnetic state, whose order, uneven filling of the orbitals or slight distortion can give a site a gradient or an asymmetry that the structure's symmetry forbids. Where it makes a site's atoms differ, the largest is given. An NQR line leaves out the hyperfine field of that order, which would split it."], "caution": "Some of these results are doubtful; see the notes after them.", "structure": {"cell": {"a": 5.448, "b": 8.699, "c": 15.03}, "sites": [["Ti", "8f", 0.25, 0.25, 0.25], ["Ti", "8g", 0.2405, 0, 0], ["Pd", "8i", 0, 0, 0.1673], ["Zn", "8i", 0, 0, 0.3365], ["Zn", "16m", 0, 0.2463, 0.418]], "relaxed_in": "r²SCAN", "starting_structure": "a calculated one from the Alexandria database"}, "values": {"sites": {"Ti1": {"Vzz_1e21_V_per_m2": 2.39, "asymmetry": 0.81, "isotope": "49Ti", "quadrupole_coupling_size_MHz": 14.3, "highest_NQR_line_MHz": 2.85}, "Ti2": {"Vzz_1e21_V_per_m2": -4.24, "asymmetry": 0.47, "isotope": "49Ti", "quadrupole_coupling_size_MHz": 25.3, "highest_NQR_line_MHz": 5.3}, "Pd": {"Vzz_1e21_V_per_m2": 8.23, "asymmetry": 0.06, "isotope": "105Pd", "quadrupole_coupling_size_MHz": 131, "highest_NQR_line_MHz": 39.4}, "Zn1": {"Vzz_1e21_V_per_m2": 4.36, "asymmetry": 0.67, "Vzz_axis": "along a (towards a neighbouring Pd)", "isotope": "67Zn", "quadrupole_coupling_size_MHz": 12.9, "highest_NQR_line_MHz": 3.59}, "Zn2": {"Vzz_1e21_V_per_m2": 5.72, "asymmetry": 0.53, "Vzz_axis": "along a (towards a neighbouring Zn)", "isotope": "67Zn", "quadrupole_coupling_size_MHz": 16.9, "highest_NQR_line_MHz": 4.82}}}, "ground_state": {"method": "r²SCAN", "program": "our DFT code", "energy_above_hull_meV_per_atom": 54, "magnetic_order": "antiferromagnetic"}, "notes_on_the_results": {"notes": ["At Ti1, Ti2 and Pd, a coarser mesh of k-points may change the gradient by up to a quarter, or by 0.04 × 10²¹ V/m² where it is small.", "Where the asymmetry is near 1, Vzz's sign and axis say little.", "The remaining notes are on the crystal's structure and ground state.", "Only some starts reach its moments, and DFT often gives such a metal moments that the real one lacks, so this one's may not be real.", "In its magnetic order, a distortion shifts atoms by up to 0.03 Å, which is averaged out in the structure that is given."]}, "run_times": {"this_property": ["Our DFT code, r²SCAN single point with electric field gradients, 2 runs (24 atoms, spin-polarised): 2.2 min (300 k-points) and 12 min (624 k-points) on 16 vCPUs (AMD EPYC)."]}}